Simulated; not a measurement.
{"formula": "CaHfZnSb3", "space_group": "P2_1/m", "property": "Mössbauer parameters", "of": {"nucleus": "121Sb"}, "method": {"name": "r²SCAN+rVV10", "program": "dft", "known_error": "In our tests its isomer shifts missed 16 measured ones by 0.5 mm/s on average, and its quadrupole couplings missed 83 measured ones of various elements, three of them Sb's, by 10% in the median."}, "notes": ["The parameters are for atoms at rest. Velocities are for the γ ray of 37.13 keV. The coupling is eQVzz, for the ground level's tabulated quadrupole moment Q of −543 mb (Stone, IAEA, INDC(NDS)-0833, 2021). A site's number counts its element's sites in the structure's order.", "The isomer shift is against InSb, from the density at the nucleus by a straight line that is fitted to the measured shifts of 16 sites. In our tests that line put InSb itself at +0.47 mm/s, and not at zero. How well it ranks similar crystals hasn't been tested.", "Spin–orbit coupling is left out, which can move the gradients at and beside Hf and Sb. In our tests it moved some heavy elements' by next to nothing, and Bi's in Bi₂Se₃ by over half."], "values": {"sites": {"Sb1": {"isomer_shift_mm_per_s": -0.41, "quadrupole_coupling_mm_per_s": -7.4, "Vzz_1e21_V_per_m2": 16.9, "asymmetry": 0.53, "Vzz_axis": "along c (towards a neighbouring Zn)"}, "Sb2": {"isomer_shift_mm_per_s": 0.31, "quadrupole_coupling_mm_per_s": -4.84, "Vzz_1e21_V_per_m2": 11.0, "asymmetry": 0.05, "Vzz_axis": "at 46° to its shortest bond (to Hf)"}, "Sb3": {"isomer_shift_mm_per_s": 0.56, "quadrupole_coupling_mm_per_s": 6.13, "Vzz_1e21_V_per_m2": -14.0, "asymmetry": 0.49, "Vzz_axis": "along c (towards a neighbouring Hf)"}}, "mean_isomer_shift_mm_per_s": 0.15}, "structure": {"cell": {"a": 7.545, "b": 4.166, "c": 10.445, "beta": 106.87}, "sites": [["Ca", "2e", 0.2551, 0.25, 0.3083], ["Hf", "2e", 0.6806, 0.25, 0.164], ["Zn", "2e", 0.0917, 0.25, 0.6014], ["Sb", "2e", 0.0646, 0.25, 0.85], ["Sb", "2e", 0.5986, 0.25, 0.8735], ["Sb", "2e", 0.7161, 0.25, 0.4506]], "relaxed_in": "r²SCAN+rVV10", "starting_structure": "a calculated one from the Alexandria database"}, "ground_state": {"method": "r²SCAN+rVV10", "program": "dft", "energy_above_hull_meV_per_atom": 80, "magnetic_order": "none"}, "notes_on_the_results": {"notes": ["By Löwdin's projections, Sb1's valence shell holds 1.68 s and 3.76 p electrons, of which the p orbital along the axis of Vzz holds 1.21 electrons, and the two across it 1.28 each on average; Sb2's valence shell holds 1.62 s and 3.73 p electrons, of which the p orbital along the axis of Vzz holds 1.16 electrons, and the two across it 1.28 each on average; Sb3's valence shell holds 1.68 s and 4.17 p electrons, of which the p orbital along the axis of Vzz holds 1.42 electrons, and the two across it 1.38 each on average. These counts move charge from anions to cations, so they compare only between sites with like neighbours, and to about 0.03 electron. In our tests an imbalance of under 0.2 electron followed the gradient poorly. In a few test crystals an s electron was worth about −19 mm/s of shift, and a p electron +1."]}, "run_times": {"this_property": ["r²SCAN+rVV10 single point with electric field gradients, 2 runs (12 atoms): 28 s (300 k-points) and 30 s (630 k-points) on 16 vCPUs (Intel Xeon).", "r²SCAN+rVV10 single point (12 atoms, 300 k-points): 41 s on 16 vCPUs (Intel Xeon).", "Together these used 26 vCPU-minutes."]}}